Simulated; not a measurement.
{"property": "adsorption energy", "adsorbate": "EtSH", "adsorbate_name": "ethanethiol", "adsorbate_formula": "C2H6S", "surface": "bare bixbyite In₂O₃(111)", "series": ["Adsorption of ethyl compounds, EtX, on bare bixbyite In₂O₃(111), changing the head group X", "Adsorption of EtSH on bare oxides, changing the oxide", "Adsorption of EtSH on bixbyite In₂O₃(111), changing how the surface is ended"], "definition": "The energy of the slab with one adsorbate, less those of the relaxed clean slab and the free adsorbate, so that a negative one means binding. It has no zero-point, thermal or spin–orbit term.", "method": "Plane-wave PAW DFT, with a dipole correction and Gaussian smearing of 0.01 eV, extrapolated to none. r²SCAN+rVV10 relaxed the slabs at a cutoff of 570 eV with the Γ point. rev-vdW-DF2, RPBE-D3, HSE06-D3 and ωB97M-V are self-consistent single points on those structures, at 510 eV (570 for ωB97M-V). D3 is the dftd3 library's, with zero damping for RPBE and Becke–Johnson damping for HSE06. The free adsorbate is in a box, at Γ, relaxed from a conformer that the learned potential OrbMol chose. The DFT code's cutoffs are the middle of a smooth edge, and its single points have its search for lower electronic states. The slab's runs have no spin, and that with the adsorbate was tested for a magnetic state. Another of this case's structures may have a partly filled band, so this one and the clean slab also had single points with a Γ-centred 3×3 mesh. Those move its energy in r²SCAN+rVV10 only by 0.01 eV (1% of the first value), and the first mesh's values are kept. The lowest few structures were ranked again on the denser mesh, which gives the other relaxed structures' energies.", "slab": "The slab was cut from the bulk crystal, with 3 trilayers, of which the lowest is held. Its back is bare and relaxed. Its cell has 72 O and 48 In, and one adsorbate on one side, which is 0.56 per nm².", "search": "The learned potential PET-MAD with D3 proposed poses from 80 starts and 48 further moves, and a second search proposed other sites for a product. DFT took a few steps in 13 trials, and went on to relax 6. The search was for the whole molecule, and didn't look for its reactions, whose products may lie much lower. Starts were put in contact, so a barrier may lie between the gas and a structure here.", "known_errors": "Against 25 measured energies of small molecules on bare MgO, TiO₂ and ZnO, r²SCAN+rVV10 passed our check. It missed them by 0.12 eV on average (20% of their mean), always binding too strongly, and changes between like cases by 0.08 eV (23%). The other methods' errors in the energies were 9% in rev-vdW-DF2, 17% in RPBE-D3, 24% in HSE06-D3 and 19% in ωB97M-V. None of those adsorbates had S, so this case counts as unchecked. In 76 adsorptions of molecules on silicon and, less often, its oxide and nitride, mostly weak ones, the mean differences from our values corrected to CCSD(T) were 8% (0.05 eV) for r²SCAN+rVV10, 10% for rev-vdW-DF2, 12% for ωB97M-V, 15% for RPBE-D3 and 17% for HSE06-D3. In 70 random cases, two searches that were at least as thorough as this one differed by over 0.05 eV in five (by up to 1.2 eV, or about 50%), and in a sixth only one of them found a minimum with the molecule whole. So a lower structure is missed in a few per cent or more. In 25 cases, 1.3 to 2 times the area moved the energy by 0.02 eV on average (1%), and 0.19 at most. In 27 cases on nine crystalline faces, a slab half as thick again moved it by 0.01 eV on average (1%) and 0.08 at most, but on rutile TiO₂(110) the thickness moved it by up to 0.3 eV (12%).", "adsorption_energy_eV": {"r²SCAN+rVV10": -1.06, "rev-vdW-DF2": -0.87, "RPBE-D3": -0.84, "HSE06-D3": -1.07, "ωB97M-V": -1.0}, "agreement": "The 5 functionals agree on the sign. They span 0.23 eV, or 22% of r²SCAN+rVV10's value.", "lower_product_from_another_start": {"about": "So in r²SCAN+rVV10 the whole adsorbate is at best metastable. The barrier to this wasn't calculated and may be high, and other products may lie lower.", "mesh": "Another of this case's structures may have a partly filled band, so this one and the clean slab also had single points with a Γ-centred 3×3 mesh. Those move its energy in r²SCAN+rVV10 only by 0.00 eV, and the first mesh's values are kept.", "binding": "It is split into C2H5S (bonded to the surface's In) and H (bonded to the surface's O). Within the adsorbate 1 S–H bond opened.", "energy_from_the_same_zero_eV": {"r²SCAN+rVV10": -2.48, "rev-vdW-DF2": -2.16, "RPBE-D3": -2.05, "HSE06-D3": -2.56, "ωB97M-V": -2.51}}, "log10_of_the_desorption_rate_per_s": {"about": "Only an estimate, which takes the binding energy for the barrier. Its prefactor of 1e16 per second is assumed, and could be off by two or three powers of ten. Each 0.1 eV of error in the energy is about another, and r²SCAN+rVV10 mostly binds too strongly, so the true rate is probably higher, and may lie outside the range. A reaction may come first.", "150 °C": {"r²SCAN+rVV10": 3, "range_over_the_functionals": [3, 6]}, "300 °C": {"r²SCAN+rVV10": 7, "range_over_the_functionals": [7, 9]}}, "in_r²SCAN+rVV10": {"geometry": {"about": "A bond here is a distance within 0.4 Å of the sum of two covalent radii, or 0.3 Å with H.", "binding": "Its S is bonded to 1 In of the surface. It donates 1 hydrogen bond.", "bonds_to_the_surface": {"adsorbate S (which had bonds to 1 C and 1 H) to surface In (which had bonds to 5 O)": {"ang": [2.81], "bond_index_ICOBI": [0.37]}}, "hydrogen_bonds_ang": [{"adsorbate S–H···O": 2.18}], "height_of_its_lowest_S_over_the_outermost_O_ang": 1.39, "its_most_changed_bonds_free_and_adsorbed_ang": {"S–H": [[1.343, 1.365]]}, "angles_free_and_adsorbed_deg": {"at its bonded S": [[96.6], [96.3]]}, "largest_move_in_the_slab_but_for_H_ang": {"In": 0.11}, "shortest_distance_to_its_periodic_images_ang": 11.03}, "parts_of_the_energy_eV": {"straining_the_slab": 0.14, "straining_the_adsorbate": 0.01, "joining_the_two_in_those_shapes": -1.21}, "rVV10's_term_within_the_whole_eV": -0.32, "bader_charges_e": {"net_on_the_adsorbate's_atoms": 0.08, "at_its_closest_bonds_before_and_after": {"adsorbate S (which had bonds to 1 C and 1 H)": [0.0, -0.08], "surface In (which had bonds to 5 O)": [1.89, 1.89]}}, "dipole_of_the_free_adsorbate_debye": 1.72, "shift_of_the_vacuum_level_on_adsorption_eV": -0.33, "other_relaxed_structures": [{"binding": "Its S is bonded to 1 O of the surface. Within the slab 1 In–O bond opened.", "closest_bonds": ["adsorbate S (which had bonds to 1 C and 1 H) to surface O (which had bonds to 3 In), 1.55 Å"], "energy_from_the_same_zero_eV": 0.6}], "structure": {"about": "In Å, from the slab's nearest atom, with z along the outward normal.", "cell_ang": [[14.324, 0.0, 0.0], [-7.162, 12.405, 0.0], [0.0, 0.0, 29.0]], "adsorbate": ["C -2.80 1.07 2.68", "C -3.59 0.27 1.66", "S -2.89 -1.39 1.38", "H -3.26 2.05 2.83", "H -2.77 0.55 3.64", "H -1.77 1.22 2.35", "H -4.62 0.10 1.98", "H -3.62 0.81 0.71", "H -1.62 -0.97 1.08"], "nearest_atoms_of_the_slab": ["O 0.00 0.00 0.00", "O -3.48 1.66 -1.65", "In -5.48 1.06 -1.16", "In -1.46 1.16 -1.03", "O -1.47 -3.22 -0.57", "In -3.26 -2.29 -1.25", "In 0.02 -1.85 -1.17", "O -1.84 -0.75 -1.90", "O -5.54 3.11 -0.49", "O -5.02 -1.14 -1.47", "O -1.61 3.21 -0.39", "In -3.55 3.84 -0.90", "O -7.25 0.16 -0.51"]}}, "orbital_levels_from_the_vacuum_eV": {"about": "A thin slab's edges differ from a thick crystal's, and may be those of either face. An empty level within 1.2 eV of the vacuum is left out.", "r²SCAN+rVV10": {"clean_slab_over_the_whole_zone": {"highest_filled": -6.5, "lowest_empty": -5.09}, "free_adsorbate": {"highest_filled": -5.78}, "with_the_adsorbate_on_the_mesh": {"highest_filled": -6.18, "lowest_empty": -4.73, "shares_of_those_on_the_adsorbate": [0.0, 0.01]}}, "HSE06": {"clean_slab_over_the_whole_zone": {"highest_filled": -7.18, "lowest_empty": -4.79}, "free_adsorbate": {"highest_filled": -6.4}, "with_the_adsorbate_on_the_mesh": {"highest_filled": -6.88, "lowest_empty": -4.45, "shares_of_those_on_the_adsorbate": [0.0, 0.01]}}}, "runs_below": "They are those on the slab with its adsorbate, and any that ran out of memory. The references' had like inputs, and are left out with their warnings. The first steps were stopped after six on purpose, which the DFT code can call a failure.", "run_times": ["search for poses with the learned potential PET-MAD-S 1.6.0 and D3 (129 atoms): 965 s on 16 vCPUs (Intel Xeon).", "r²SCAN+rVV10 first steps from several poses in the DFT code, 4 runs (129 atoms): 310 to 541 s each on 8 vCPUs (AMD EPYC).", "r²SCAN+rVV10 relaxation, 6 runs (129 atoms): 69 to 450 s each on 8 vCPUs (AMD EPYC).", "relaxations with a learned potential, and not DFT (129 atoms): 36 s on one shared H100.", "r²SCAN+rVV10 single point, 8 runs (129 atoms): 121 to 506 s each on 16 vCPUs (AMD EPYC, AMD EPYC 9755).", "rev-vdW-DF2 and RPBE single points, 2 runs (129 atoms): 85 to 90 s each on 8 vCPUs (AMD EPYC).", "HSE06 single point (129 atoms): 18 s on one H200.", "ωB97M-V single point, 2 runs (129 atoms): 25 to 29 s each on one H200.", "HSE06 single point (129 atoms): 20 s on one H100."]}